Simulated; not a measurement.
{"formula": "AgBiGe2Se6", "space_group": "C2/c", "property": "Bader charges", "method": {"name": "r²SCAN+rVV10, with Bader's analysis of the density", "program": "our DFT code", "known_error": "In our tests on over 100 crystals, our DFT code's and VASP's mean charges of an element differed by 0.01 e in the median, and by about 0.3 e at most, in perchlorates, where our DFT code's match a calculation with all the electrons."}, "notes": ["Sites are numbered by element in the order of the structure's list, and are given only where an element's atoms differ by 0.05 e or more.", "A Bader charge is not an oxidation state: in a salt it's usually smaller, and in an alloy it also counts how the atoms share the space.", "Our own script averages the atoms' charges, and gives any maximum of the density on a bond between two like atoms of a non-metal or metalloid to those atoms.", "The values leave out spin–orbit coupling.", "The remaining notes are on the crystal's structure and ground state.", "r²SCAN+rVV10 puts Cu's and Ag's filled d levels too high, so such a compound's gap is typically 0.6 to 1.1 eV too narrow, and can close.", "With spin–orbit coupling a gap in r²SCAN+rVV10 is usually too narrow, so it needn't be nearer the real one than the gap without."], "caution": "The crystal's structure or ground state is in some doubt; see the notes after the results.", "values": {"mean_charges_e": {"Ag": 0.39, "Bi": 1.17, "Ge": 1.01, "Se": -0.6}, "charges_of_unlike_sites_e": {"Se1": -0.66, "Se2": -0.55, "Se3": -0.58}, "mean_basin_volumes_Å3": {"Ag": 20.8, "Bi": 24.8, "Ge": 16.3, "Se": 31.2}}, "structure": {"cell": {"a": 13.317, "b": 12.212, "c": 6.807, "beta": 106.24}, "sites": [["Ag", "4e", 0, 0.2058, 0.25], ["Bi", "4e", 0, 0.6215, 0.25], ["Ge", "8f", 0.1998, 0.0761, 0.7651], ["Se", "8f", 0.1166, 0.4178, 0.1758], ["Se", "8f", 0.1308, 0.0776, 0.0525], ["Se", "8f", 0.1394, 0.2424, 0.596]], "relaxed_in": "r²SCAN+rVV10", "starting_structure": "a calculated one from the Alexandria database"}, "ground_state": {"method": "r²SCAN+rVV10", "program": "our DFT code", "energy_above_hull_meV_per_atom": 61, "magnetic_order": "none"}, "notes_on_the_results": {"notes": ["The remaining notes are on the crystal's structure and ground state.", "The ground state's band edges weren't searched for again with spin–orbit coupling, so its gap with that may be too wide."]}, "run_times": {"this_property": ["Our DFT code, r²SCAN+rVV10 single point with Bader charges (20 atoms, 75 k-points): 24 s on 16 vCPUs (AMD EPYC)."]}}